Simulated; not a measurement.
{"series": "Sharp joins with Mo-terminated Mo3Si(001)", "what_changes": "the other conductor, and with it the match of the lattices", "about": "These values are gathered from the members' own records, and the series may have further members that aren't given here. A pair of members is compared in the methods that have both. The methods disagree on it if two put it in opposite orders, each by more than any stated margin, and it's otherwise too close to tell if one is within that margin. Signs are counted likewise. A percentage is null where the mean size is within the margin. Agreement between methods doesn't show that they're right.", "quantities": [{"quantity": "the specific resistance at 300 K, in fΩ m²", "methods_and_checks": [{"for": ["Cu(111)", "Ir(111)", "Mo(110)", "Rh(111)", "Ru(0001)", "W(110)"], "about": "Landauer transmission at zero bias between perfect leads, by plane-wave DFT, with every method on one structure. The value is 1/G − (1/G₁ + 1/G₂)/2, where G₁ and G₂ are the ballistic conductances of the two leads alone. This method missed its lab check. On sharp joins of 27 pairs of elemental metals, the main method differed from the resistances measured in cold, mostly sputtered multilayers by a factor of 1.8 on average, with 16 too high, and several off by over threefold. A magnet counted by a quarter of the sum of its two spins' resistances. Without the 4 pairs that mix most in those samples the mean factor was 1.6. Where two pairs' measurements differ by over 75%, it ordered them rightly 83% of the time. Through a layer of h-BN it was many orders of magnitude under the one measurement, whose transferred sheet may not have been in clean contact. We found no usable measurement for a conducting liner, a residue or a compound's join."}, {"for": ["Co(0001)"], "about": "Landauer transmission at zero bias between perfect leads, by plane-wave DFT, with every method on one structure. The value is 1/G − (1/G₁ + 1/G₂)/2, where G₁ and G₂ are the ballistic conductances of the two leads alone. In a magnet each spin's resistance is found alone, and the two are combined in parallel. This method missed its lab check. On sharp joins of 27 pairs of elemental metals, the main method differed from the resistances measured in cold, mostly sputtered multilayers by a factor of 1.8 on average, with 16 too high, and several off by over threefold. A magnet counted by a quarter of the sum of its two spins' resistances. Without the 4 pairs that mix most in those samples the mean factor was 1.6. Where two pairs' measurements differ by over 75%, it ordered them rightly 83% of the time. Through a layer of h-BN it was many orders of magnitude under the one measurement, whose transferred sheet may not have been in clean contact. We found no usable measurement for a conducting liner, a residue or a compound's join."}], "members": [{"member": "Cu(111)", "note": "17:4 cells of Cu:Mo3Si, with their closest rows 7° apart and strains of up to 1.9%.", "r²SCAN": 1.91, "PBEsol": 1.9, "LAK": 1.9}, {"member": "Co(0001)"}, {"member": "Ir(111)", "note": "15:4 cells of Ir:Mo3Si, with their closest rows 14° apart and strains of up to 1.1%. The first layers of the lower Ir and the upper Mo3Si interlock, with mean heights under 0.5 Å apart, so that interface has one mixed layer. In r²SCAN, PBEsol, LAK and PBEsol+SOC: a crystal's potential in the slab strays from its bulk's by over 0.15 eV somewhere, so the slab may be too short.", "r²SCAN": 1.45, "PBEsol": 1.42, "LAK": 1.49, "PBEsol+SOC": 1.43}, {"member": "Mo(110)", "note": "20:6 cells of Mo:Mo3Si, with their closest rows 10° apart and strains of up to 2.0%. The first layers of the lower Mo and the upper Mo3Si interlock, with mean heights under 0.5 Å apart, so that interface has one mixed layer. The upper Mo3Si is partly rebuilt. In each repeat 2 Mo sites, up to 1.2 Å beneath its perfect face, have no such atom within 0.8 Å. The nearest Mo to the worst of them is 1.58 Å away, at about the same depth. In r²SCAN, PBEsol and LAK: a crystal's potential in the slab strays from its bulk's by over 0.15 eV somewhere, so the slab may be too short. Other forms, in r²SCAN: 1.42 (0.10 J/m² higher, the lowest with whole leads).", "r²SCAN": 1.49, "PBEsol": 1.44, "LAK": 1.56}, {"member": "Rh(111)", "note": "15:4 cells of Rh:Mo3Si, with their closest rows 14° apart and strains of up to 1.4%. The first layers of the lower Rh and the upper Mo3Si interlock, with mean heights under 0.5 Å apart, so that interface has one mixed layer. In r²SCAN, PBEsol and LAK: a crystal's potential in the slab strays from its bulk's by over 0.15 eV somewhere, so the slab may be too short.", "r²SCAN": 1.34, "PBEsol": 1.32, "LAK": 1.35}, {"member": "Ru(0001)", "note": "15:4 cells of Ru:Mo3Si, with their closest rows 14° apart and strains of up to 1.1%. The first layers of the lower Ru and the upper Mo3Si interlock, with mean heights under 0.5 Å apart, so that interface has one mixed layer. In r²SCAN, PBEsol and LAK: a crystal's potential in the slab strays from its bulk's by over 0.15 eV somewhere, so the slab may be too short.", "r²SCAN": 1.24, "PBEsol": 1.25, "LAK": 1.25}, {"member": "W(110)", "note": "20:6 cells of W:Mo3Si, with their closest rows 10° apart and strains of up to 1.7%. The first layers of the lower W and the upper Mo3Si interlock, with mean heights under 0.5 Å apart, so that interface has one mixed layer. The upper Mo3Si is partly rebuilt. In each repeat 2 Mo sites, up to 1.2 Å beneath its perfect face, have no such atom within 0.8 Å. The nearest Mo to the worst of them is 1.58 Å away, at about the same depth. In r²SCAN, PBEsol, LAK and PBEsol+SOC: a crystal's potential in the slab strays from its bulk's by over 0.15 eV somewhere, so the slab may be too short. Other forms, in r²SCAN: 1.78 (0.13 J/m² higher, the lowest with whole leads) and 1.74 (0.13 J/m² higher, with whole leads).", "r²SCAN": 1.78, "PBEsol": 1.69, "LAK": 1.94, "PBEsol+SOC": 1.8}]}, {"quantity": "the work of adhesion (the least, where several interfaces were parted), in J/m²", "methods_and_checks": ["Plane-wave DFT, at 0 K, with the other methods as single points. Works of adhesion missed our lab check, on 12 similar pairs, nearly all with Cu. Clean cells at 0 K differed from the measurements, most of which were made hot, by 99% of their size on average (10 too high)."], "members": [{"member": "Cu(111)", "note": "17:4 cells of Cu:Mo3Si, with their closest rows 7° apart and strains of up to 1.9%.", "r²SCAN": 3.56, "PBEsol": 3.83, "RPBE": 2.85}, {"member": "Co(0001)"}, {"member": "Ir(111)", "note": "15:4 cells of Ir:Mo3Si, with their closest rows 14° apart and strains of up to 1.1%. The first layers of the lower Ir and the upper Mo3Si interlock, with mean heights under 0.5 Å apart, so that interface has one mixed layer.", "r²SCAN": 5.4, "PBEsol": 5.67, "RPBE": 4.63}, {"member": "Mo(110)", "note": "20:6 cells of Mo:Mo3Si, with their closest rows 10° apart and strains of up to 2.0%. The first layers of the lower Mo and the upper Mo3Si interlock, with mean heights under 0.5 Å apart, so that interface has one mixed layer. The upper Mo3Si is partly rebuilt. In each repeat 2 Mo sites, up to 1.2 Å beneath its perfect face, have no such atom within 0.8 Å. The nearest Mo to the worst of them is 1.58 Å away, at about the same depth.", "r²SCAN": 4.83, "PBEsol": 5.1, "RPBE": 4.22}, {"member": "Rh(111)", "note": "15:4 cells of Rh:Mo3Si, with their closest rows 14° apart and strains of up to 1.4%. The first layers of the lower Rh and the upper Mo3Si interlock, with mean heights under 0.5 Å apart, so that interface has one mixed layer.", "r²SCAN": 5.08, "PBEsol": 5.42, "RPBE": 4.35}, {"member": "Ru(0001)", "note": "15:4 cells of Ru:Mo3Si, with their closest rows 14° apart and strains of up to 1.1%. The first layers of the lower Ru and the upper Mo3Si interlock, with mean heights under 0.5 Å apart, so that interface has one mixed layer.", "r²SCAN": 5.04, "PBEsol": 5.37, "RPBE": 4.34}, {"member": "W(110)", "note": "20:6 cells of W:Mo3Si, with their closest rows 10° apart and strains of up to 1.7%. The first layers of the lower W and the upper Mo3Si interlock, with mean heights under 0.5 Å apart, so that interface has one mixed layer. The upper Mo3Si is partly rebuilt. In each repeat 2 Mo sites, up to 1.2 Å beneath its perfect face, have no such atom within 0.8 Å. The nearest Mo to the worst of them is 1.58 Å away, at about the same depth.", "r²SCAN": 5.24, "PBEsol": 5.46, "RPBE": 4.6}]}]}